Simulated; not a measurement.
{"formula": "K2MoO2S2", "space_group": "C2/c", "property": "electric field gradients and quadrupole couplings", "method": {"name": "r²SCAN+rVV10", "program": "dft", "known_error": "In our tests on 74 crystals, 83 quadrupole couplings of various elements lay typically 10% from the measured ones, and within 25% four times in five, though small ones can be far off."}, "notes": ["The gradients are for atoms at rest. Vzz is the tensor's principal value of largest size. A coupling is the size of eQVzz/h, for the isotope's tabulated quadrupole moment Q (Stone, IAEA, INDC(NDS)-0833, 2021).", "The remaining notes are on the crystal's structure and ground state.", "The gap in r²SCAN+rVV10 is typically 20 to 30% too narrow, by our tests."], "caution": "Some of these results are doubtful; see the notes after them.", "values": {"sites": {"K": {"Vzz_1e21_V_per_m2": -1.32, "asymmetry": 0.98, "isotope": "39K", "quadrupole_coupling_size_MHz": 1.92, "highest_NQR_line_MHz": 1.1}, "Mo": {"Vzz_1e21_V_per_m2": -4.09, "asymmetry": 0.97, "isotope": "95Mo", "quadrupole_coupling_size_MHz": 2.17, "highest_NQR_line_MHz": 0.578}, "O": {"Vzz_1e21_V_per_m2": -1.73, "asymmetry": 0.04, "isotope": "17O", "quadrupole_coupling_size_MHz": 1.07, "highest_NQR_line_MHz": 0.321}, "S": {"Vzz_1e21_V_per_m2": 3.36, "asymmetry": 0.63, "isotope": "33S", "quadrupole_coupling_size_MHz": 5.64, "highest_NQR_line_MHz": 3.0}}}, "structure": {"cell": {"a": 10.937, "b": 7.058, "c": 9.467, "beta": 120.68}, "sites": [["K", "8f", 0.2066, 0.0541, 0.3345], ["Mo", "4e", 0, 0.5731, 0.25], ["O", "8f", 0.1537, 0.4344, 0.3295], ["S", "8f", 0.0168, 0.24, 0.9475]], "relaxed_in": "r²SCAN+rVV10", "starting_structure": "a calculated one from the Materials Project"}, "ground_state": {"method": "r²SCAN+rVV10", "program": "dft", "energy_above_hull_meV_per_atom": 0, "magnetic_order": "none"}, "notes_on_the_results": {"notes": ["Where the asymmetry is near 1, Vzz's sign and axis say little."]}, "run_times": {"this_property": ["r²SCAN+rVV10 single point with electric field gradients (14 atoms, 144 k-points): 11 s on 16 vCPUs (AMD EPYC)."]}}